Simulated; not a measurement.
{"molecule": "TiF2(NH3)", "what": "The cross section and rate for the ionisation of amminedifluorotitanium by electrons, with its polarisability, in the gas", "formula": "H3F2NTi", "ligands": {"NH3": "ammine"}, "about": "Each species is calculated as one molecule in vacuum, in its lowest form found. Molecules are chosen to fill series, and some have never been made.", "series": ["The ions of MF2(NH3), in the gas", "The ions of TiFₙ(NH3), in the gas"], "method": {"structure": "The lowest form found of the neutral, a triplet, from starts that the learned potential OrbMol-v2 proposed. It was relaxed in ωB97X-D3(BJ), in PySCF.", "cross_section": "The binary-encounter-Bethe (BEB) model of Kim and Rudd (Phys. Rev. A 50, 3954), a formula with no fitted constant, on the binding and kinetic energies of Hartree–Fock orbitals from PySCF 2.15.1. Those are in def2-TZVP. The level with the largest share (99%) of the orbital that ωB97X-D3(BJ)'s ion lacks is moved to ωB97M-V's vertical ionisation energy, as is any that lies above that, and the others keep Hartree–Fock's energies, which are often too deep. The rates depend strongly on those levels, so they're rougher than the peak. It's the total over all the ions that a collision gives, but leaves out excitation followed by autoionisation. Orbitals of like energies are listed together. Atoms beyond Ne have that basis uncontracted, and SBKJC core potentials, after Huo and Kim (Chem. Phys. Lett. 319, 576). Ionisation from those cores is left out.", "on_G₀W₀'s_levels": "The same sum, on ωB97X-D3(BJ)'s orbitals in that basis, with their binding energies from PySCF's G₀W₀ (density-fitted, by analytic continuation), and with no level moved. Each estimates a band of the photoelectron spectrum, without spin–orbit coupling, though beyond about 20 eV a real band often breaks up into satellites. Levels that DFT puts deeper than 40 eV only keep DFT's energies, and are marked so. A level's make-up is Löwdin's, in the free atoms' orbitals. Each spin has levels of its own, which only roughly stand for the ion's multiplets.", "dipole_and_polarisability": "ωB97M-V without its VV10 term, in PySCF, with all electrons in x2c-TZVPPall and diffuse functions. The polarisability is the electronic part alone, from the dipole in small static fields."}, "checks_against_measurements": ["On 1 measured peak cross section of a transition metal's compound, BEB on Hartree–Fock's levels is off by 0.30 Å² (2.0%), but that is too few to judge. BEB on G₀W₀'s levels is off by 9.7%.", "The rates, and the cross sections away from the peak, aren't checked.", "On 23 measured first photoelectron bands of transition metals' compounds (mostly closed shells), G₀W₀ is off by a mean of 0.25 eV (2.6%) and at most 0.7 eV, which passes the limit of 5% that was set beforehand. Their deeper levels aren't checked.", "On 16 measured polarisabilities (of hydrides, halides, three metallocenes and OsO4), ωB97M-V is off by a mean of 0.31 Å³ (3.6%), which passes the limit of 6% that was set beforehand, as do its trends. It had no case like this one, so this counts as unchecked."], "vertical_ionisation_energy_eV": {"ωB97M-V": 6.68, "PBE0-D3(BJ)": 6.76, "r²SCAN-D4": 6.69, "B2GP-PLYP-D3(BJ)": 6.67, "CCSD(T)": 6.68}, "Hartree–Fock_orbitals_[binding_eV,kinetic_eV,electrons]": [[7.7, 69.1, 1, "moved to the ionisation energy"], [10.0, 103.4, 1], [15.0, 80.1, 7], [15.3, 48.7, 1], [15.3, 57.8, 1], [15.3, 69.0, 1], [15.3, 81.0, 2], [16.4, 81.2, 2], [19.6, 36.2, 4], [33.6, 49.5, 2], [39.2, 107.0, 3], [39.8, 105.5, 1], [45.0, 65.5, 1], [46.2, 64.8, 1], [48.0, 64.5, 1], [49.8, 65.1, 2], [50.6, 64.3, 1], [76.6, 36.8, 1], [79.7, 36.8, 1], [425.4, 601.8, 2], [712.6, 1013.4, 4]], "BEB_cross_section_Å²": {"8 eV": 0.128, "10 eV": 0.32, "12 eV": 0.54, "15 eV": 0.822, "20 eV": 2.12, "30 eV": 4.53, "50 eV": 6.9, "70 eV": 7.86, "100 eV": 8.21, "200 eV": 7.27, "500 eV": 4.68, "1000 eV": 2.94}, "its_peak": {"eV": 101, "Å²": 8.21}, "BEB_rate_coefficient_for_Maxwellian_electrons_m³_per_s": {"kT = 2 eV": {"value": 3.7e-16, "with_the_methods'_highest_and_lowest_ionisation_energies": [3.5e-16, 3.7e-16]}, "kT = 3 eV": {"value": 1.8e-15, "with_the_methods'_highest_and_lowest_ionisation_energies": [1.8e-15, 1.8e-15]}, "kT = 5 eV": {"value": 9.3e-15, "with_the_methods'_highest_and_lowest_ionisation_energies": [9.1e-15, 9.3e-15]}, "kT = 10 eV": {"value": 4.7e-14, "with_the_methods'_highest_and_lowest_ionisation_energies": [4.7e-14, 4.7e-14]}}, "on_G₀W₀'s_levels": {"G₀W₀_levels_[binding_eV,kinetic_eV,electrons,make-up]": [[6.3, 68.6, 1, "70% Ti 3d, 27% Ti 4s"], [6.9, 101.1, 1, "93% Ti 3d"], [13.2, 83.4, 6, "97% F 2p"], [13.5, 80.7, 4, "90% F 2p"], [14.1, 53.0, 2, "69% N 2p"], [14.4, 75.0, 2, "72% F 2p"], [18.8, 37.0, 4, "66% N 2p, 31% H 1s"], [29.9, 50.4, 2, "60% N 2s, 35% H 1s"], [34.0, 108.9, 3, "92% F 2s"], [34.4, 106.8, 1, "88% F 2s"], [40.4, 64.9, 1, "100% Ti 3p", "DFT's"], [41.3, 64.3, 1, "98% Ti 3p", "DFT's"], [43.0, 64.3, 4, "96% Ti 3p", "DFT's"], [66.6, 36.5, 1, "99% Ti 3s", "DFT's"], [68.2, 36.6, 1, "99% Ti 3s", "DFT's"], [394.0, 601.4, 2, "100% N 1s", "DFT's"], [671.4, 1012.9, 4, "100% F 1s", "DFT's"]], "BEB_cross_section_Å²": {"8 eV": 0.259, "10 eV": 0.605, "12 eV": 0.897, "15 eV": 1.61, "20 eV": 3.35, "30 eV": 6.06, "50 eV": 8.7, "70 eV": 9.68, "100 eV": 9.94, "200 eV": 8.62, "500 eV": 5.47, "1000 eV": 3.42}, "its_peak": {"eV": 94, "Å²": 9.95}, "BEB_rate_coefficient_for_Maxwellian_electrons_m³_per_s": {"kT = 2 eV": 6.8e-16, "kT = 3 eV": 3.2e-15, "kT = 5 eV": 1.5e-14, "kT = 10 eV": 6.5e-14}, "agreement": "Its first level, at 6.33 eV, is 5% below ωB97M-V's vertical ionisation energy. Its peak is 21% above that on Hartree–Fock's levels, and its rate at kT = 3 eV is 73% above theirs."}, "in_ωB97M-V": {"dipole_moment_D": 5.62, "mean_polarisability_Å³": 8.0}, "atoms_in_ωB97X-D3(BJ)_Å": "Ti 0.000 0.000 0.000; F -0.330 -0.792 -1.629; F -0.520 0.492 1.695; N 2.055 0.825 -0.262; H 2.287 0.782 -1.250; H 2.114 1.797 0.026; H 2.770 0.311 0.244", "run_times": ["ωB97X-D3(BJ) relaxations of a neutral species, with its vibrations, and its single points in four functionals and with spin–orbit coupling, and its ions at that structure, its Hartree–Fock orbitals and its dipole in small fields, in PySCF (7 atoms): 995 s on 4 vCPUs (AMD EPYC).", "ωB97X-D3(BJ) single points of a neutral and its cation, with the neutral's Hartree–Fock orbitals and G0W0 levels, in PySCF (7 atoms): 86 s on 4 vCPUs (Intel Xeon)."]}